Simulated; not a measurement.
{"formula": "Ba3P2Se8", "space_group": "P2_1/c", "property": "band gap under pressure", "method": {"name": "r²SCAN+rVV10, from cells of slightly less and more volume with the shape and atoms relaxed, at 0 K", "program": "dft", "known_error": "In our tests of r²SCAN on nine mostly stiff crystals without moments, the gap's dE/d ln V was on average 1.0 eV from the measured one and its dE/dP 7 meV per GPa, though a soft crystal's error per GPa can be many times that."}, "notes": ["The remaining notes are on the crystal's structure and ground state.", "The gap in r²SCAN+rVV10 is typically 20 to 30% too narrow, by our tests."], "caution": "The crystal's structure or ground state is in some doubt; see the notes after the results.", "values": {"gap_slope_with_pressure_meV_per_GPa": -59.8, "gap_slope_with_log_volume_eV": 1.99, "least_direct_gap_slope_with_log_volume_eV": 1.99, "hydrostatic_bulk_modulus_GPa": 33.3}, "structure": {"cell": {"a": 18.019, "b": 6.888, "c": 12.241, "beta": 89.69}, "sites": [["Ba", "4e", 0.0783, 0.0083, 0.1478], ["Ba", "4e", 0.2545, 0.0682, 0.4719], ["Ba", "4e", 0.4231, 0.516, 0.3271], ["P", "4e", 0.1389, 0.5459, 0.3326], ["P", "4e", 0.3619, 0.0206, 0.1673], ["Se", "4e", 0.0695, 0.716, 0.8975], ["Se", "4e", 0.0908, 0.2309, 0.8927], ["Se", "4e", 0.1248, 0.5472, 0.1537], ["Se", "4e", 0.2486, 0.5856, 0.409], ["Se", "4e", 0.2513, 0.1429, 0.2005], ["Se", "4e", 0.3781, 0.7345, 0.0913], ["Se", "4e", 0.4199, 0.0098, 0.326], ["Se", "4e", 0.421, 0.2345, 0.0646]], "relaxed_in": "r²SCAN+rVV10", "starting_structure": "a calculated one from the Materials Project"}, "ground_state": {"method": "r²SCAN+rVV10", "program": "dft", "energy_above_hull_meV_per_atom": 7, "band_gap_eV": 1.5, "magnetic_order": "none"}, "notes_on_the_results": {"notes": ["With 2% less and more volume (steps of 0.02 in ln V), and the shape and atoms relaxed, the pressure changes by +0.70 and −0.63 GPa, which is a bulk modulus of 33.3 GPa. Each 1% of volume changes a by 0.39%, b by 0.31% and c by 0.30%, and the angles too.", "The r²SCAN+rVV10 gap changes by −39 meV when squeezed and by +41 meV when stretched, so dE/d ln V is 1.99 eV and dE/dP is −59.8 meV per GPa.", "The gap stays direct, so the least direct gap has nearly the same slope.", "The remaining notes are on the crystal's structure and ground state.", "Learned potentials relaxed some other structures of this formula and put them higher, and DFT didn't calculate them, so one may still be lower."]}, "run_times": {"this_property": ["r²SCAN+rVV10 relaxation in a fixed cell, 9 runs (52 atoms, 30 k-points): from 1.9 min (3 steps) to 5.1 min (5 steps) on 16 vCPUs (Intel Xeon), summing to 27 min.", "r²SCAN+rVV10 single point with band energies, 3 runs (52 atoms, 8 k-points, bands at 32 k-points): 58 to 96 s each on 16 vCPUs (Intel Xeon), summing to 4.0 min.", "Together these used 8.2 vCPU-hours."]}}